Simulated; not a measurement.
{"formula": "RbSn2Br5", "space_group": "I4/mcm", "property": "relaxed structure and ground state", "method": {"name": "BEEF-vdW", "program": "VASP 6.6.1", "in_general": "The crystal is relaxed with density functional theory in VASP, a plane-wave PAW code, using BEEF-vdW, a nonlocal van der Waals functional that was trained on molecules, solids and surfaces, with spin. DFT starts from a learned potential's guess (PET-MAD or PET-OMat) where that lies near the starting structure, and from the starting structure too where the guess goes far. A few collinear magnetic orders are tried wherever a moment survives, and the relaxation keeps the starting symmetry unless such an order lowers it. All this is at 0 K, for perfectly ordered crystals, without zero-point energy, spin–orbit coupling or a Hubbard U. VASP gives the energies, forces and stresses, and our own optimiser moves the atoms and the cell, with the stress corrected for the finite cutoff."}, "structure": {"cell": {"a": 8.739, "c": 15.324}, "sites": [["Rb", "4a", 0, 0, 0.25], ["Sn", "8h", 0.188, 0.688, 0], ["Br", "4c", 0, 0, 0], ["Br", "16l", 0.1604, 0.6604, 0.3673]], "relaxed_in": "BEEF-vdW", "starting_structure": "a calculated one from the Materials Project", "before_relaxation": {"space_group": "I4/mcm", "cell": {"a": 8.472, "c": 15.096}, "sites": [["Rb", "4a", 0, 0, 0.25], ["Sn", "8h", 0.1815, 0.6815, 0], ["Br", "4c", 0, 0, 0], ["Br", "16l", 0.1631, 0.6631, 0.3672]]}}, "values": {"volume_Å3_per_atom": 36.57, "density_g_per_cm3": 4.1, "formation_energy_eV_per_atom": -1.111, "band_gap_eV": 2.52, "least_direct_gap_eV": 2.69, "magnetic_order": "none"}, "notes_on_the_results": {"notes": ["Relaxed RbSn₂Br₅: space group I4/mcm, 16 atoms in the primitive cell, 36.57 Å³ per atom, 4.10 g/cm³", "Neighbours: Rb has 10 Br (8 at 3.74 and 2 at 3.83 Å). Sn has 4 Br (2 at 2.76 and 2 at 3.18 Å, the nearest two 95° apart) [SnBr₄, all to one side, with angles of 81, 95 and 152°; 4 more Br at 3.67 Å]. Br1 has 4 Sn at 3.18 Å and 2 Rb at 3.83 Å. Br2 has 1 Sn at 2.76 Å and 2 Rb at 3.74 Å.", "Formation energy: −1.111 eV per atom, from bcc Rb (space group Im-3m), grey Sn (space group Fd-3m) and solid Br₂ (space group Cmce).", "Magnetism: no moments survive from a start with parallel spins.", "Band gap (BEEF-vdW): 2.52 eV, indirect, from a point near k = (0.3, 0.3, 1) to the zone-boundary point k = (0, 0, 1). The least direct gap is 2.69 eV, at the zone-boundary point k = (0, 0, 1). Here k is in the reciprocal axes of the conventional cell."]}, "run_times": {"this_calculation": ["VASP, BEEF-vdW single point (16 atoms, 16 k-points, spin-polarised, light settings): 7.5 min on 32 vCPUs (AMD EPYC).", "The learned potential PET-OMat, finite-difference Hessian to precondition DFT's relaxation, 2 runs (16 atoms): 8 to 10 s each on 4 vCPUs (Intel Xeon).", "VASP, BEEF-vdW relaxation, 2 runs (16 atoms, 4 steps): 4.7 min (16 k-points) and 4.8 min (32 k-points) on 32 vCPUs (AMD EPYC).", "VASP, BEEF-vdW single point with band energies (16 atoms, 16 k-points, bands at 64 k-points): 8.0 min on 32 vCPUs (AMD EPYC).", "Together these used 13 vCPU-hours."]}}